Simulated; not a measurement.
{"formula": "Cu2MgO4", "space_group": "I4_1/amd", "property": "relaxed structure and formation energy", "method": {"name": "r²SCAN", "program": "dft", "known_error": "On oxides and halides in our tests, it missed measured formation enthalpies by 0.07 eV per atom and volumes by 1% on average. Its competing phases and elements may have used any of our builds. Put on one zero, their energies agreed within 0.13 meV per atom in nine of ten, but about one magnetic run in fifty ended in another state."}, "notes": ["A learned potential took the relaxation's first steps, and DFT finished it. No distortion of lower symmetry was looked for, except any that an order of spins or orbitals brings, so the crystal may be unstable against one.", "The hull is built from a list of measured and predicted phases of these elements, in the same method. Most of those were relaxed by a learned potential and then loosely by DFT, which in a few left the potential's cell as it was.", "In our tests the cohesive energies of 22 transition metals missed by 0.4 eV per atom on average, and a compound carries its elements' errors in proportion.", "The formation energy is relative to fcc Cu, hcp Mg and O₂ molecules.", "The relaxed crystal is itself among the listed phases, one from the Materials Project.", "In our tests on oxides and fluorides of Cu or Ag that is beyond divalent, the gap in r²SCAN was typically 45 to 65% narrower than HSE06's, which may itself be too wide."], "structure": {"origin_choice": 2, "cell": {"a": 5.409, "c": 10.755}, "sites": [["Cu", "8c", 0, 0, 0], ["Mg", "4b", 0, 0.25, 0.375], ["O", "16h", 0, 0.0241, 0.7466]], "relaxed_in": "r²SCAN", "before_relaxation": {"source": "a calculated one from the Materials Project", "space_group": "I4_1/amd", "origin_choice": 2, "cell": {"a": 5.417, "c": 10.688}, "sites": [["Cu", "8c", 0, 0, 0], ["Mg", "4b", 0, 0.25, 0.375], ["O", "16h", 0, 0.0238, 0.7473]]}}, "values": {"formation_energy_eV_per_atom": -1.25, "energy_above_hull_meV_per_atom": 46, "cohesive_energy_eV_per_atom": 4.23, "band_gap_eV": 0.78, "gap_is_direct": false, "least_direct_gap_eV": 1.08, "density_g_per_cm3": 4.55, "volume_Å3_per_atom": 11.24, "magnetic_order": "none", "dimensions_of_bonding": 3, "is_polar": false, "nearest_neighbours_Å": {"Cu–O": 1.82, "Mg–O": 1.98}, "neighbours": {"Cu": "4 O at 1.82 Å [CuO₄ square, angles 84 to 96°]", "Mg": "4 O at 1.98 Å [MgO₄ tetrahedron, angles 97 to 116°]", "O": "2 Cu at 1.82 Å and 1 Mg at 1.98 Å"}, "shortest_distances_of_other_pairs_Å": {"Cu–Cu": 2.7, "Cu–Mg": 3.31, "Mg–Mg": 3.81}, "lowest_mixture_of_other_formulas": [{"formula": "Cu3O4", "space_group": "P2_1/c", "share_of_atoms": 0.667, "formation_energy_eV_per_atom": -0.668, "structure_is_by_analogy": true}, {"formula": "MgO", "space_group": "Fm-3m", "share_of_atoms": 0.286, "formation_energy_eV_per_atom": -2.973, "structure_is_from": "the Materials Project"}, {"formula": "O2", "space_group": "C2/m", "share_of_atoms": 0.048, "formation_energy_eV_per_atom": -0.028, "structure_is_from": "the Materials Project"}], "energy_above_that_mixture_meV_per_atom": 46}, "notes_on_the_results": {"notes": ["Through its 4 O, Cu shares edges with 2 Cu, and corners with 4 Mg. Through its 4 O, Mg shares corners with 8 Cu.", "Another structure of this formula, one from the Materials Project in space group I4_1/a, lies 35 meV per atom below the crystal. That structure has a formation energy of −1.285 eV per atom and 9.6 Å³ per atom, and is listed with 14 atoms in its primitive cell. On its own mesh of k-points, that structure's gap is 0.9 eV in r²SCAN (a full calculation, which looks between those k-points, may find it up to 1 eV narrower, or closed).", "No lower state came from starting with parallel or opposed spins.", "The band gap is indirect, from Γ to a point near k = (0.49, 0.45, 0.5). The least direct gap lies at a point near k = (0.43, 0.43, 0.49). Here k is in the reciprocal axes of the conventional cell."]}, "run_times": {"relaxation_and_ground_state": ["The learned potential PET-MAD, first guess at the structure, which DFT may not use (14 atoms): 10 s on 4 vCPUs (Intel Xeon).", "r²SCAN single point, 5 runs (14 atoms): from 6 s (75 k-points, light settings) to 11 s (256 k-points) on 4 vCPUs (AMD EPYC), summing to 47 s.", "r²SCAN relaxation (14 atoms, 147 k-points, 6 steps): 16 s on 4 vCPUs (AMD EPYC).", "r²SCAN single point with band energies (14 atoms, 147 k-points, bands at 91 k-points): 8 s on 16 vCPUs (AMD EPYC).", "r²SCAN single point with band energies, 2 runs (14 atoms, 147 k-points): 8 s (bands at 17 k-points) and 9 s (bands at 15 k-points) on 4 vCPUs (AMD EPYC).", "Together these used 8.1 vCPU-minutes."]}}